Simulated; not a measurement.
{"formula": "K4Cu3Cl10", "space_group": "I4/mmm", "property": "band gap", "method": {"name": "HSE06, without phonons or spin–orbit coupling", "program": "dft", "known_error": "In our tests HSE06 left no gap in two magnets that are measured to have one of about 1 eV or more."}, "notes": ["The calculation keeps the crystal's symmetry, so it could miss a gap that needs orbitals or charges to order, or atoms to pair.", "The remaining notes are on the crystal's structure and ground state.", "Without a U, r²SCAN can turn an insulating oxide or halide with moments into a metal.", "r²SCAN can give a metal moments that are too large, or that the real one lacks, and can choose the wrong order."], "caution": "Some of these results are doubtful; see the notes after them.", "structure": {"cell": {"a": 4.821, "c": 34.343}, "sites": [["K", "4e", 0, 0, 0.3003], ["K", "4e", 0, 0, 0.4319], ["Cu", "2a", 0, 0, 0], ["Cu", "4e", 0, 0, 0.1397], ["Cl", "4c", 0, 0.5, 0], ["Cl", "4e", 0, 0, 0.0697], ["Cl", "4e", 0, 0, 0.2089], ["Cl", "8g", 0, 0.5, 0.1375]], "relaxed_in": "r²SCAN", "starting_structure": "a calculated one from the Alexandria database"}, "values": {"band_gap_eV": 0.0, "sizes_of_the_largest_moments_within_atomic_spheres_μB": {"Cu": 0.7}}, "ground_state": {"method": "r²SCAN", "program": "dft", "energy_above_hull_meV_per_atom": 21, "band_gap_eV": 0.0, "magnetic_order": "ferrimagnetic", "kind_of_order_is_decided_in_this_method": false}, "notes_on_the_results": {"notes": ["Neither spin has a gap at the Fermi level in HSE06.", "HSE06's run for the gap ends with other moments than the ground state's: the net moment per formula unit goes from 0.91 to 1.33 μB.", "The remaining notes are on the crystal's structure and ground state.", "The magnetic order is undecided, since the lowest states are too close to rank with confidence."]}, "run_times": {"this_property": ["HSE06 single point with band energies (17 atoms, 49 k-points, bands at 5 k-points, spin-polarised): 2.1 min on 16 vCPUs (Intel Xeon).", "HSE06 single point with band energies (17 atoms, 49 k-points, bands at 5 k-points, spin-polarised): 86 s on 32 vCPUs (Intel Xeon).", "PBEsol+U single point, 6 runs (17 atoms, 9 k-points, spin-polarised): 7 to 17 s each on 4 vCPUs (Intel Xeon), summing to 64 s.", "PBEsol+U search for the lowest filling of the orbitals (17 atoms, 9 k-points, spin-polarised, light settings): 71 s on 4 vCPUs (Intel Xeon).", "Together these used 89 vCPU-minutes."]}}